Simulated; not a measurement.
{"formula": "ZrCoRuSn", "space_group": "F-43m", "property": "Mössbauer parameters", "of": {"nucleus": "99Ru"}, "method": {"name": "r²SCAN", "program": "dft", "known_error": "In our tests its isomer shifts missed 11 measured ones by 0.06 mm/s on average, of a range of 1.9."}, "notes": ["The parameters are for atoms at rest. Velocities are for the γ ray of 89.4 keV. The coupling is eQVzz, for the excited level's tabulated quadrupole moment Q of +231 mb (Stone, IAEA, INDC(NDS)-0833, 2021).", "The hyperfine field rests on the calculated magnetic order, leaves out its orbital and dipolar parts, which can be as large, and isn't given as a value. In our tests on two oxides, with parallel spins, it was 0.9 and 2.9 times the measured one.", "The isomer shift is against Ru metal, from the density at the nucleus by a straight line that is fitted to the measured shifts of 11 sites. Four of those are complex ions, which we calculated in salts of our own choice. We haven't compared this nucleus's calculated couplings with measured ones.", "Spin–orbit coupling is left out, which can move the gradients at and beside Sn. In our tests it moved some heavy elements' by next to nothing, and Bi's in Bi₂Se₃ by over half.", "The gradients are those of the magnetic state, whose order, uneven filling of the orbitals or slight distortion can give a site a gradient or an asymmetry that the structure's symmetry forbids.", "The remaining notes are on the crystal's structure and ground state.", "r²SCAN puts the magnetic metals Cr, Fe and Co too low in energy beside many of their compounds, so one that has been made can seem unstable, most of all where that element is among its competing phases.", "r²SCAN can give a metal moments that are too large, or that the real one lacks, and can choose the wrong order."], "structure": {"cell": {"a": 6.378}, "sites": [["Zr", "4a", 0, 0, 0], ["Co", "4c", 0.25, 0.25, 0.25], ["Ru", "4d", 0.75, 0.75, 0.75], ["Sn", "4b", 0.5, 0.5, 0.5]], "relaxed_in": "r²SCAN", "starting_structure": "a calculated one from the Open Quantum Materials Database"}, "values": {"sites": {"Ru": {"isomer_shift_mm_per_s": -0.38, "quadrupole_coupling_mm_per_s": -0.02, "Vzz_1e21_V_per_m2": -0.26, "asymmetry": 0, "Vzz_axis": "along ⟨100⟩", "contact_hyperfine_field_T": null}}}, "ground_state": {"method": "r²SCAN", "program": "dft", "energy_above_hull_meV_per_atom": 64, "magnetic_order": "antiferromagnetic"}, "notes_on_the_results": {"notes": ["At Ru the calculation gives a contact hyperfine field of size 0.9 T.", "By Löwdin's projections, Ru's d orbitals hold 7.61 electrons, and dxy + dx²−y² − (dxz + dyz)/2 − dz² is 0.00, with z along the axis of Vzz. These counts move charge from anions to cations, so they compare only between sites with like neighbours, and to about 0.03 electron. A positive imbalance makes Vzz more positive, but uneven p orbitals, which aren't counted, often outweigh it.", "The structure's symmetry would allow no gradient at Ru, but the magnetic order, or a distortion too slight to be shown, breaks that symmetry."]}, "run_times": {"this_property": ["r²SCAN single point with electric field gradients, 2 runs (8 atoms, spin-polarised): 19 s (1,372 k-points) and 61 s (2,916 k-points) on 16 vCPUs.", "r²SCAN single point (8 atoms, 640 k-points, spin-polarised): 87 s on 4 vCPUs (AMD EPYC).", "Together these used 27 vCPU-minutes."]}}